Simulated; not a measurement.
{"formula": "Sc3PdCu2Al3", "space_group": "P-62m", "property": "relaxed structure and formation energy", "method": {"name": "r²SCAN", "program": "dft", "known_error": "On alloys and other crystals with few anions or none in our tests, it missed measured formation enthalpies by 0.05 eV per atom and volumes by 1.5% on average. Its competing phases and elements may have used any of our builds. Put on one zero, their energies agreed within 0.13 meV per atom in nine of ten, but about one magnetic run in fifty ended in another state."}, "notes": ["The hull is built from a list of measured and predicted phases of these elements, in the same method. Most of those were relaxed by a learned potential and then loosely by DFT, which in a few left the potential's cell as it was.", "In our tests the cohesive energies of 22 transition metals missed by 0.4 eV per atom on average, and a compound carries its elements' errors in proportion.", "The states at the Fermi level are averaged over about 0.1 eV.", "The formation energy is relative to hcp Sc (ferromagnetic in r²SCAN, unlike the real metal; the moments lower that metal by about 40 meV per Sc atom), fcc Pd (ferromagnetic in r²SCAN, unlike the real metal; the moments lower that metal by about 10 meV per Pd atom), fcc Cu and fcc Al.", "Our list of phases has no other structure of this formula, so none was compared."], "structure": {"cell": {"a": 7.013, "c": 3.579}, "sites": [["Sc", "3f", 0.4116, 0, 0], ["Pd", "1a", 0, 0, 0], ["Cu", "2d", "1/3", "2/3", 0.5], ["Al", "3g", 0.7403, 0, 0.5]], "relaxed_in": "r²SCAN", "before_relaxation": {"source": "a calculated one from the Open Quantum Materials Database", "space_group": "P-62m", "cell": {"a": 6.958, "c": 3.711}, "sites": [["Sc", "3f", 0.4145, 0, 0], ["Pd", "1a", 0, 0, 0], ["Cu", "2d", "1/3", "2/3", 0.5], ["Al", "3g", 0.7432, 0, 0.5]]}}, "values": {"formation_energy_eV_per_atom": -0.613, "energy_above_hull_meV_per_atom": 15, "cohesive_energy_eV_per_atom": 4.47, "band_gap_eV": 0.0, "states_at_fermi_level_per_eV_per_atom": 0.5, "unenhanced_sommerfeld_coefficient_mJ_per_K2_per_mol_of_atoms": 1.19, "density_g_per_cm3": 4.89, "volume_Å3_per_atom": 16.94, "magnetic_order": "none", "dimensions_of_bonding": 3, "is_polar": false, "nearest_neighbours_Å": {"Pd–Al": 2.55, "Cu–Al": 2.63, "Sc–Cu": 2.77}, "neighbours": {"Sc": "4 Cu at 2.77 Å, 1 Pd at 2.89 Å, 6 Al (2 at 2.92 and 4 at 3.10 Å) and 6 Sc (2 at 3.58 and 4 at 3.67 Å)", "Pd": "6 Al at 2.55 Å and 3 Sc at 2.89 Å", "Cu": "3 Al at 2.63 Å and 6 Sc at 2.77 Å", "Al": "2 Pd at 2.55 Å, 2 Cu at 2.63 Å and 6 Sc (2 at 2.92 and 4 at 3.10 Å)"}, "shortest_distances_of_other_pairs_Å": {"Al–Al": 3.15, "Pd–Pd": 3.58, "Cu–Cu": 3.58}, "lowest_mixture_of_other_formulas": [{"formula": "ScCuAl", "space_group": "P-62m", "share_of_atoms": 0.556, "formation_energy_eV_per_atom": -0.493, "structure_is_by_analogy": true}, {"formula": "Sc6Pd5Al7", "space_group": "P6_3/mcm", "share_of_atoms": 0.333, "formation_energy_eV_per_atom": -0.864, "structure_is_by_analogy": true}, {"formula": "ScCu2Al", "space_group": "Fm-3m", "share_of_atoms": 0.074, "formation_energy_eV_per_atom": -0.435, "structure_is_from": "the Materials Project"}, {"formula": "ScPd", "space_group": "Pm-3m", "share_of_atoms": 0.037, "formation_energy_eV_per_atom": -0.908, "structure_is_from": "the Materials Project"}], "energy_above_that_mixture_meV_per_atom": 15}, "notes_on_the_results": {"notes": ["DFT reaches this structure both by itself and after a learned potential has taken the relaxation's first steps. No distortion of lower symmetry was looked for, except any that an order of spins or orbitals brings, so the crystal may be unstable against one.", "No lower state came from starting with parallel or opposed spins."]}, "run_times": {"relaxation_and_ground_state": ["The learned potential PET-MAD, first guess at the structure, which DFT may not use (9 atoms): 12 s on 4 vCPUs (AMD EPYC).", "r²SCAN single point, 10 runs: from 13 s (9 atoms, 250 k-points, light settings) to 35 s (18 atoms, 5×5×5 k-mesh, spin-polarised, light settings) on 4 vCPUs (AMD EPYC), summing to 3.5 min.", "r²SCAN single point, 3 runs (18 atoms, 180 k-points, spin-polarised, light settings): 23 to 25 s each on 16 vCPUs (AMD EPYC), summing to 71 s.", "r²SCAN relaxation, 3 runs (9 atoms): from 16 s (270 k-points, 3 steps) to 40 s (360 k-points, 10 steps) on 4 vCPUs (AMD EPYC), summing to 73 s.", "r²SCAN relaxation (9 atoms, 686 k-points, 5 steps): 13 s on 16 vCPUs (AMD EPYC).", "r²SCAN single point with band energies (9 atoms, 396 k-points, bands at 148 k-points): 11 s on 16 vCPUs (AMD EPYC).", "Together these used 45 vCPU-minutes."]}}